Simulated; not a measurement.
{"formula": "LiCe2CuO2Se2", "space_group": "P-4m2", "property": "relaxed structure and formation energy", "method": {"name": "r²SCAN", "program": "dft", "known_error": "On compounds other than oxides and halides in our tests, it missed measured formation enthalpies by 0.06 eV per atom and volumes by 1.6% on average. Its competing phases and elements may have used any of our builds. Put on one zero, their energies agreed within 0.13 meV per atom in nine of ten, but about one magnetic run in fifty ended in another state."}, "notes": ["A learned potential took the relaxation's first steps, and DFT finished it. No distortion of lower symmetry was looked for, except any that an order of spins or orbitals brings, so the crystal may be unstable against one.", "The hull is built from a list of measured and predicted phases of these elements, in the same method. Most of those were relaxed by a learned potential and then loosely by DFT, which in a few left the potential's cell as it was.", "In our tests the cohesive energies of 22 transition metals missed by 0.4 eV per atom on average, and a compound carries its elements' errors in proportion.", "A label such as O1 counts that element's sites, in the structure's order.", "Our list of phases has no other structure of this formula, so none was compared.", "r²SCAN leaves the 4f electron of trivalent Ce at the Fermi level, which can make an insulator a metal. A partly filled 4f shell has several states in r²SCAN, and a calculation can end in one that is up to 0.1 eV per atom above the lowest. r²SCAN binds monovalent Cu in oxides too weakly against divalent Cu and the metal, by about 0.1 eV for each Cu atom in our test against measurement. So it makes Cu₂O unstable against CuO and Cu, though the real one is stable.", "Its gap is called direct or indirect in the zone of the magnetic cell, which is 4 times as large as the crystal's primitive cell and folds its bands.", "Beside the open 4f shell of trivalent Ce, Eu or Yb, the gap in r²SCAN usually opens at the 4f levels, and was 4 to 8 times too narrow in our tests on five oxides.", "r²SCAN can choose the wrong magnetic order, or give one to a crystal that really has none.", "The moment on Ce is the spin alone, without the orbital moment, which opposes the spin and is usually larger."], "caution": "Some of these results are doubtful; see the notes after them.", "values": {"formation_energy_eV_per_atom": -2.407, "energy_above_hull_meV_per_atom": 14, "cohesive_energy_eV_per_atom": 5.43, "band_gap_eV": 0.64, "gap_is_direct": true, "least_direct_gap_eV": 0.64, "density_g_per_cm3": 6.25, "volume_Å3_per_atom": 17.96, "magnetic_order": "antiferromagnetic", "kind_of_order_is_decided_in_this_method": false, "net_moment_μB_per_formula_unit": 0.0, "dimensions_of_bonding": 3, "is_polar": false, "nearest_neighbours_Å": {"Ce–O": 2.35, "Cu–Se": 2.5, "Li–Se": 2.5}, "neighbours": {"Li": "4 Se at 2.50 Å and 4 Cu at 2.86 Å [LiSe₄ tetrahedron]", "Ce": "4 O at 2.35 Å and 4 Se at 3.33 Å [1 more Se at 4.12 Å]", "Cu": "4 Se at 2.50 Å and 4 Li at 2.86 Å [CuSe₄ tetrahedron]", "O1": "4 Ce at 2.35 Å", "O2": "4 Ce at 2.35 Å", "Se": "2 Li at 2.50 Å, 2 Cu at 2.50 Å and 4 Ce at 3.33 Å"}, "shortest_distances_of_other_pairs_Å": {"Ce–Ce": 3.74, "Li–Ce": 3.78, "Ce–Cu": 3.78}, "lowest_mixture_of_other_formulas": [{"formula": "LiCeOSe", "space_group": "P4/nmm", "share_of_atoms": 0.5, "formation_energy_eV_per_atom": -2.63, "structure_is_from": "OQMD"}, {"formula": "Ce2CuO2Se2", "space_group": "P-4m2", "share_of_atoms": 0.438, "formation_energy_eV_per_atom": -2.527, "structure_is_by_analogy": true}, {"formula": "Cu", "share_of_atoms": 0.062}], "energy_above_that_mixture_meV_per_atom": 14}, "structure": {"cell": {"a": 4.043, "c": 8.792}, "sites": [["Li", "1a", 0, 0, 0], ["Ce", "2g", 0, 0.5, 0.3628], ["Cu", "1b", 0.5, 0.5, 0], ["O", "1c", 0.5, 0.5, 0.5], ["O", "1d", 0, 0, 0.5], ["Se", "2g", 0, 0.5, 0.8317]], "relaxed_in": "r²SCAN", "before_relaxation": {"source": "a calculated one from the Open Quantum Materials Database", "space_group": "P-4m2", "cell": {"a": 4.084, "c": 8.833}, "sites": [["Li", "1a", 0, 0, 0], ["Ce", "2g", 0, 0.5, 0.3601], ["Cu", "1b", 0.5, 0.5, 0], ["O", "1c", 0.5, 0.5, 0.5], ["O", "1d", 0, 0, 0.5], ["Se", "2g", 0, 0.5, 0.8313]]}}, "notes_on_the_results": {"notes": ["Through its 4 Se, Li shares edges with 4 Ce and 4 Cu, and corners with 4 Li (Li–Se–Li 108°) and 8 Ce. Through its 4 O and 4 Se, Ce shares faces with 4 Ce, edges with 2 Li, 4 Ce and 2 Cu, and corners with 4 Li, 4 Ce and 4 Cu. Through its 4 Se, Cu shares edges with 4 Li and 4 Ce, and corners with 8 Ce and 4 Cu (Cu–Se–Cu 108°).", "The formation energy is relative to bcc Li, fcc Ce, fcc Cu, O₂ molecules and trigonal Se.", "The magnetic order is undecided, since the states that were compared may fill their orbitals differently."]}, "run_times": {"relaxation_and_ground_state": ["The learned potential PET-MAD, first guess at the structure, which DFT may not use (8 atoms): 9 s on 4 vCPUs (AMD EPYC).", "r²SCAN single point, 11 runs (spin-polarised): from 45 s (8 atoms, 64 k-points) to 8.8 min (32 atoms, 3×3×3 k-mesh, light settings) on 4 vCPUs (Intel Xeon), summing to 28 min.", "r²SCAN single point, 4 runs (spin-polarised): from 11 min (16 atoms, 192 k-points) to 32 min (32 atoms, 96 k-points) on 16 vCPUs (Intel Xeon), summing to 72 min.", "r²SCAN relaxation (8 atoms, 128 k-points, spin-polarised, 7 steps): 10 min on 4 vCPUs (Intel Xeon).", "r²SCAN relaxation, 5 runs (spin-polarised): from 4.3 min (16 atoms, 64 k-points, 6 steps) to 87 min (32 atoms, 36 k-points, 7 steps) on 16 vCPUs (Intel Xeon), summing to 2.4 h.", "r²SCAN single point (8 atoms, 72 k-points, light settings): 9 s on 4 vCPUs (Intel Xeon).", "r²SCAN relaxation, with its SCF unconverged (32 atoms, 36 k-points, spin-polarised): 5.4 min on 16 vCPUs (Intel Xeon).", "r²SCAN single point with band energies, 2 runs (32 atoms, 96 k-points, spin-polarised): 34 min (bands at 14 k-points) and 35 min (bands at 42 k-points) on 16 vCPUs (Intel Xeon).", "Together these used 80 vCPU-hours."]}}